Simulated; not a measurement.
{"formula": "MgIn2Al", "space_group": "P4mm", "property": "plasma frequency and Fermi velocity", "method": {"name": "r²SCAN", "program": "The DFT code and BoltzTraP2 26.3.1", "known_error": "In our tests on 28 metals, its plasma frequencies missed the measured ones by 13% in the median and were mostly too high, most of all in the magnets Fe and FeSn, at 1.7 and 2.6 times the measured."}, "notes": ["BoltzTraP2 interpolated the bands from 3696 irreducible k-points. The sums over the Fermi surface are at 300 K, without spin–orbit coupling. The plasma frequency is Drude's, unscreened. All electrons are taken to have one mean free path λ, which isn't calculated. Correlations that make electrons heavier are left out."], "values": {"plasma_frequency_eV": 8.74, "rms_fermi_velocity_1e5_m_per_s": 12.7, "resistivity_times_mean_free_path_1e-16_ohm_m2": 8.64, "lowest_plasma_frequency_eV": 7.46, "highest_plasma_frequency_eV": 9.31, "resistivity_times_mean_free_path_along_best_axis_1e-16_ohm_m2": 7.81, "resistivity_times_mean_free_path_along_worst_axis_1e-16_ohm_m2": 11.0}, "structure": {"cell": {"a": 3.209, "c": 8.656}, "sites": [["Mg", "1a", 0, 0, 0], ["In", "1a", 0, 0, 0.4597], ["In", "1b", 0.5, 0.5, 0.7458], ["Al", "1b", 0.5, 0.5, 0.2209]], "relaxed_in": "r²SCAN", "starting_structure": "a calculated one from the Alexandria database"}, "ground_state": {"method": "r²SCAN", "program": "dft", "energy_above_hull_meV_per_atom": 123, "magnetic_order": "none"}, "notes_on_the_results": {"notes": ["The plasma frequency is 9.31 eV in the ab plane and 7.46 along c, with a root mean square of 8.74. On their own k-mesh, these sums have 0.40 states per eV and atom at the Fermi level.", "The resistivity times λ is 7.81 × 10⁻¹⁶ Ω m² in the ab plane and 11.0 along c, with a harmonic mean of 8.64."]}, "run_times": {"this_property": ["r²SCAN single point with band energies, 7 runs (4 atoms, 486 k-points): from 17 s (bands at 93 k-points) to 35 s (bands at 320 k-points) on 4 vCPUs (Intel Xeon), summing to 3.2 min.", "r²SCAN single point with band energies, 3 runs (4 atoms, 486 k-points): from 7 s (bands at 1,386 k-points) to 9 s (bands at 1,848 k-points) on 16 vCPUs (AMD EPYC), summing to 24 s.", "BoltzTraP2, band interpolation and Boltzmann transport, 4 runs (4 atoms, 6 bands): from 15 s (216 irreducible k-points) to 30 s (1,386 irreducible k-points) on 4 vCPUs (AMD EPYC), summing to 76 s.", "BoltzTraP2, band interpolation and Boltzmann transport (4 atoms, 6 bands, 3,696 irreducible k-points): 78 s on 32 vCPUs (AMD EPYC).", "Together these used 66 vCPU-minutes."]}}